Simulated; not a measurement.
{"series": "XPS shifts: perfect cells of amorphous In–Ga–Zn oxides in which Zn is 1/5 of the cations", "what_changes": "how much of the rest is Ga, in place of In, and the rate of cooling where the members' names differ in it", "about": "These values are gathered from the members' own records, and the series may have further members that aren't given here. A pair of members is compared in the methods that have both. The methods disagree on it if two put it in opposite orders, each by more than any stated margin, and it's otherwise too close to tell if one is within that margin. Signs are counted likewise. A percentage is null where the mean size is within the margin. Agreement between methods doesn't show that they're right.", "quantities": [{"quantity": "the standard deviation over a film of the Ga 2p shift of an atom drawn at random, with the hole, in eV", "methods_and_checks": ["Plane-wave PAW DFT in VASP 6.6.1, with the potentials In_d, Ga_d_GW, Zn, O and H, at 450 eV, in a periodic amorphous cell of about 72 metal atoms, made self-consistent at the one k-point (¼, ¼, ¼). Each run begins with a rough one in PBEsol, which in a charged cell gives a BRMIX warning, as it starts from neutral atoms. Every run is a single point at a structure that r²SCAN relaxed in our DFT code, in a cell that a learned potential had quenched. r²SCAN and LAK are meta-GGAs, and HSE06 is a screened hybrid. A shift is a core electron's binding energy, as XPS sees it, less its element's mean in the perfect cell. An initial-state shift has no hole, and is that of the depth of r²SCAN's 1s level, for the metals too. A shift with the hole comes from the cost in total energy of taking an electron from one atom's O 1s, In 3d, Ga 2p or Zn 2p shell and out of the cell, while the valence electrons relax, without spin, and the atoms and the other core electrons are held. That cost less the 1s level's depth is set against its mean over eight O, or two atoms of that metal, drawn at random from the perfect cell, and the difference is added to the initial-state shift. So a cell's drawn atoms of one element have the same mean shift in every method, and the methods' agreement on the metals is partly by construction. The crystals were relaxed in r²SCAN in VASP, and then run likewise. In, Ga and Zn count as bonded to O within 2.65, 2.35 and 2.5 Å, and to H within 2.45, 2.2 and 2.25, and H to O within 1.3. An initial-state shift can have the wrong sign beside a defect: in our first 450 or so defects, r²SCAN's hole added 0.4 to 1.0 eV at a hydroxyl, and took 0.3 to 1.0 eV from a metal with trapped electrons, 0.2 ± 0.1 from a hydride's metal and 0.1 ± 0.2 from an O beside a vacancy. Beside a charged defect that was alone, with no free carriers, the shifts would be roughly 0.2 eV higher for each positive charge and lower for each negative one, which can be 100% of them, and that isn't added. The few drawn atoms leave the zero of the shifts with a hole unsure by about 0.04 eV, or 8% of a shift of 0.5 eV. In five defects' cells, a cutoff of 600 eV or four k-points moved r²SCAN's shifts by at most 0.01 eV, or 2% of their mean size. Between gases, such shifts were within about 5% of those of PySCF with all electrons, though each metal had only two or three gases. No larger cell was tried, and no second code has repeated a film. Against hydroxyls' measured O 1s shifts in eight crystalline hydroxides and oxyhydroxides, r²SCAN's were 14% (0.16 eV) off on average, mostly too small, which passes our bar of 25%. LAK's and HSE06's were 12% off. In amorphous InGaZnO₄, ZnGa₂O₄ and ZnAl₂O₄, seven separations of O 1s from a metal's line, less the same in that metal's own oxide, were 92% (0.23 eV) off in r²SCAN, which misses that bar, though the sources themselves scatter by 0.1 to 0.3 eV. The shifts of metal–metal bonds in GaSe and InSe had the right sign and were 33% too small, but are too few for a test. No shift at a vacancy or a hydride was checked. The methods share their atoms, so they can agree on a difference that is only the sample's scatter."], "members": [{"member": "In:Ga:Zn = 3:1:1, cooled at 10 K/ps", "note": "Over 16 values, with a standard error of about 0.04.", "r²SCAN": 0.23, "LAK": 0.25, "HSE06": 0.24}, {"member": "In:Ga:Zn = 2:2:1, cooled at 10 K/ps", "note": "Over 16 values, with a standard error of about 0.03.", "r²SCAN": 0.18, "LAK": 0.18, "HSE06": 0.18}], "agreement": {"margin": 0.06, "all methods": {"on_each_member's_sign": {"agree": 2, "disagree": 0}, "on_each_pair's_order": {"agree": 0, "disagree": 0, "too_close_to_tell": 1}}, "LAK against r²SCAN": {"on_each_member's_sign": {"agree": 2, "disagree": 0}, "on_each_pair's_order": {"agree": 0, "disagree": 0, "too_close_to_tell": 1}, "mean_difference": 0.01, "mean_absolute_difference_as_percent_of_the_mean_size": 4.9, "mean_absolute_difference_in_changes_between_members_as_percent_of_their_mean_size": null}, "HSE06 against r²SCAN": {"on_each_member's_sign": {"agree": 2, "disagree": 0}, "on_each_pair's_order": {"agree": 0, "disagree": 0, "too_close_to_tell": 1}, "mean_difference": 0.005, "mean_absolute_difference_as_percent_of_the_mean_size": 2.4, "mean_absolute_difference_in_changes_between_members_as_percent_of_their_mean_size": null}}}, {"quantity": "the standard deviation over a film of the In 3d shift of an atom drawn at random, with the hole, in eV", "methods_and_checks": ["Plane-wave PAW DFT in VASP 6.6.1, with the potentials In_d, Ga_d_GW, Zn, O and H, at 450 eV, in a periodic amorphous cell of about 72 metal atoms, made self-consistent at the one k-point (¼, ¼, ¼). Each run begins with a rough one in PBEsol, which in a charged cell gives a BRMIX warning, as it starts from neutral atoms. Every run is a single point at a structure that r²SCAN relaxed in our DFT code, in a cell that a learned potential had quenched. r²SCAN and LAK are meta-GGAs, and HSE06 is a screened hybrid. A shift is a core electron's binding energy, as XPS sees it, less its element's mean in the perfect cell. An initial-state shift has no hole, and is that of the depth of r²SCAN's 1s level, for the metals too. A shift with the hole comes from the cost in total energy of taking an electron from one atom's O 1s, In 3d, Ga 2p or Zn 2p shell and out of the cell, while the valence electrons relax, without spin, and the atoms and the other core electrons are held. That cost less the 1s level's depth is set against its mean over eight O, or two atoms of that metal, drawn at random from the perfect cell, and the difference is added to the initial-state shift. So a cell's drawn atoms of one element have the same mean shift in every method, and the methods' agreement on the metals is partly by construction. The crystals were relaxed in r²SCAN in VASP, and then run likewise. In, Ga and Zn count as bonded to O within 2.65, 2.35 and 2.5 Å, and to H within 2.45, 2.2 and 2.25, and H to O within 1.3. An initial-state shift can have the wrong sign beside a defect: in our first 450 or so defects, r²SCAN's hole added 0.4 to 1.0 eV at a hydroxyl, and took 0.3 to 1.0 eV from a metal with trapped electrons, 0.2 ± 0.1 from a hydride's metal and 0.1 ± 0.2 from an O beside a vacancy. Beside a charged defect that was alone, with no free carriers, the shifts would be roughly 0.2 eV higher for each positive charge and lower for each negative one, which can be 100% of them, and that isn't added. The few drawn atoms leave the zero of the shifts with a hole unsure by about 0.04 eV, or 8% of a shift of 0.5 eV. In five defects' cells, a cutoff of 600 eV or four k-points moved r²SCAN's shifts by at most 0.01 eV, or 2% of their mean size. Between gases, such shifts were within about 5% of those of PySCF with all electrons, though each metal had only two or three gases. No larger cell was tried, and no second code has repeated a film. Against hydroxyls' measured O 1s shifts in eight crystalline hydroxides and oxyhydroxides, r²SCAN's were 14% (0.16 eV) off on average, mostly too small, which passes our bar of 25%. LAK's and HSE06's were 12% off. In amorphous InGaZnO₄, ZnGa₂O₄ and ZnAl₂O₄, seven separations of O 1s from a metal's line, less the same in that metal's own oxide, were 92% (0.23 eV) off in r²SCAN, which misses that bar, though the sources themselves scatter by 0.1 to 0.3 eV. The shifts of metal–metal bonds in GaSe and InSe had the right sign and were 33% too small, but are too few for a test. No shift at a vacancy or a hydride was checked. The methods share their atoms, so they can agree on a difference that is only the sample's scatter."], "members": [{"member": "In:Ga:Zn = 3:1:1, cooled at 10 K/ps", "note": "Over 16 values, with a standard error of about 0.05.", "r²SCAN": 0.25, "LAK": 0.26, "HSE06": 0.26}, {"member": "In:Ga:Zn = 2:2:1, cooled at 10 K/ps", "note": "Over 16 values, with a standard error of about 0.05.", "r²SCAN": 0.27, "LAK": 0.28, "HSE06": 0.29}], "agreement": {"margin": 0.07, "all methods": {"on_each_member's_sign": {"agree": 2, "disagree": 0}, "on_each_pair's_order": {"agree": 0, "disagree": 0, "too_close_to_tell": 1}}, "LAK against r²SCAN": {"on_each_member's_sign": {"agree": 2, "disagree": 0}, "on_each_pair's_order": {"agree": 0, "disagree": 0, "too_close_to_tell": 1}, "mean_difference": 0.01, "mean_absolute_difference_as_percent_of_the_mean_size": 3.8, "mean_absolute_difference_in_changes_between_members_as_percent_of_their_mean_size": null}, "HSE06 against r²SCAN": {"on_each_member's_sign": {"agree": 2, "disagree": 0}, "on_each_pair's_order": {"agree": 0, "disagree": 0, "too_close_to_tell": 1}, "mean_difference": 0.015, "mean_absolute_difference_as_percent_of_the_mean_size": 5.8, "mean_absolute_difference_in_changes_between_members_as_percent_of_their_mean_size": null}}}, {"quantity": "the standard deviation over a film of the O 1s shift of an atom drawn at random, with the hole, in eV", "methods_and_checks": ["Plane-wave PAW DFT in VASP 6.6.1, with the potentials In_d, Ga_d_GW, Zn, O and H, at 450 eV, in a periodic amorphous cell of about 72 metal atoms, made self-consistent at the one k-point (¼, ¼, ¼). Each run begins with a rough one in PBEsol, which in a charged cell gives a BRMIX warning, as it starts from neutral atoms. Every run is a single point at a structure that r²SCAN relaxed in our DFT code, in a cell that a learned potential had quenched. r²SCAN and LAK are meta-GGAs, and HSE06 is a screened hybrid. A shift is a core electron's binding energy, as XPS sees it, less its element's mean in the perfect cell. An initial-state shift has no hole, and is that of the depth of r²SCAN's 1s level, for the metals too. A shift with the hole comes from the cost in total energy of taking an electron from one atom's O 1s, In 3d, Ga 2p or Zn 2p shell and out of the cell, while the valence electrons relax, without spin, and the atoms and the other core electrons are held. That cost less the 1s level's depth is set against its mean over eight O, or two atoms of that metal, drawn at random from the perfect cell, and the difference is added to the initial-state shift. So a cell's drawn atoms of one element have the same mean shift in every method, and the methods' agreement on the metals is partly by construction. The crystals were relaxed in r²SCAN in VASP, and then run likewise. In, Ga and Zn count as bonded to O within 2.65, 2.35 and 2.5 Å, and to H within 2.45, 2.2 and 2.25, and H to O within 1.3. An initial-state shift can have the wrong sign beside a defect: in our first 450 or so defects, r²SCAN's hole added 0.4 to 1.0 eV at a hydroxyl, and took 0.3 to 1.0 eV from a metal with trapped electrons, 0.2 ± 0.1 from a hydride's metal and 0.1 ± 0.2 from an O beside a vacancy. Beside a charged defect that was alone, with no free carriers, the shifts would be roughly 0.2 eV higher for each positive charge and lower for each negative one, which can be 100% of them, and that isn't added. The few drawn atoms leave the zero of the shifts with a hole unsure by about 0.04 eV, or 8% of a shift of 0.5 eV. In five defects' cells, a cutoff of 600 eV or four k-points moved r²SCAN's shifts by at most 0.01 eV, or 2% of their mean size. Between gases, such shifts were within about 5% of those of PySCF with all electrons, though each metal had only two or three gases. No larger cell was tried, and no second code has repeated a film. Against hydroxyls' measured O 1s shifts in eight crystalline hydroxides and oxyhydroxides, r²SCAN's were 14% (0.16 eV) off on average, mostly too small, which passes our bar of 25%. LAK's and HSE06's were 12% off. In amorphous InGaZnO₄, ZnGa₂O₄ and ZnAl₂O₄, seven separations of O 1s from a metal's line, less the same in that metal's own oxide, were 92% (0.23 eV) off in r²SCAN, which misses that bar, though the sources themselves scatter by 0.1 to 0.3 eV. The shifts of metal–metal bonds in GaSe and InSe had the right sign and were 33% too small, but are too few for a test. No shift at a vacancy or a hydride was checked. The methods share their atoms, so they can agree on a difference that is only the sample's scatter."], "members": [{"member": "In:Ga:Zn = 3:1:1, cooled at 10 K/ps", "note": "Over 64 values, with a standard error of about 0.03.", "r²SCAN": 0.39, "LAK": 0.39, "HSE06": 0.4}, {"member": "In:Ga:Zn = 2:2:1, cooled at 10 K/ps", "note": "Over 64 values, with a standard error of about 0.04.", "r²SCAN": 0.44, "LAK": 0.45, "HSE06": 0.45}], "agreement": {"margin": 0.06, "all methods": {"on_each_member's_sign": {"agree": 2, "disagree": 0}, "on_each_pair's_order": {"agree": 0, "disagree": 0, "too_close_to_tell": 1}}, "LAK against r²SCAN": {"on_each_member's_sign": {"agree": 2, "disagree": 0}, "on_each_pair's_order": {"agree": 0, "disagree": 0, "too_close_to_tell": 1}, "mean_difference": 0.005, "mean_absolute_difference_as_percent_of_the_mean_size": 1.2, "mean_absolute_difference_in_changes_between_members_as_percent_of_their_mean_size": null}, "HSE06 against r²SCAN": {"on_each_member's_sign": {"agree": 2, "disagree": 0}, "on_each_pair's_order": {"agree": 0, "disagree": 0, "too_close_to_tell": 1}, "mean_difference": 0.01, "mean_absolute_difference_as_percent_of_the_mean_size": 2.4, "mean_absolute_difference_in_changes_between_members_as_percent_of_their_mean_size": null}}}, {"quantity": "the standard deviation over a film of the Zn 2p shift of an atom drawn at random, with the hole, in eV", "methods_and_checks": ["Plane-wave PAW DFT in VASP 6.6.1, with the potentials In_d, Ga_d_GW, Zn, O and H, at 450 eV, in a periodic amorphous cell of about 72 metal atoms, made self-consistent at the one k-point (¼, ¼, ¼). Each run begins with a rough one in PBEsol, which in a charged cell gives a BRMIX warning, as it starts from neutral atoms. Every run is a single point at a structure that r²SCAN relaxed in our DFT code, in a cell that a learned potential had quenched. r²SCAN and LAK are meta-GGAs, and HSE06 is a screened hybrid. A shift is a core electron's binding energy, as XPS sees it, less its element's mean in the perfect cell. An initial-state shift has no hole, and is that of the depth of r²SCAN's 1s level, for the metals too. A shift with the hole comes from the cost in total energy of taking an electron from one atom's O 1s, In 3d, Ga 2p or Zn 2p shell and out of the cell, while the valence electrons relax, without spin, and the atoms and the other core electrons are held. That cost less the 1s level's depth is set against its mean over eight O, or two atoms of that metal, drawn at random from the perfect cell, and the difference is added to the initial-state shift. So a cell's drawn atoms of one element have the same mean shift in every method, and the methods' agreement on the metals is partly by construction. The crystals were relaxed in r²SCAN in VASP, and then run likewise. In, Ga and Zn count as bonded to O within 2.65, 2.35 and 2.5 Å, and to H within 2.45, 2.2 and 2.25, and H to O within 1.3. An initial-state shift can have the wrong sign beside a defect: in our first 450 or so defects, r²SCAN's hole added 0.4 to 1.0 eV at a hydroxyl, and took 0.3 to 1.0 eV from a metal with trapped electrons, 0.2 ± 0.1 from a hydride's metal and 0.1 ± 0.2 from an O beside a vacancy. Beside a charged defect that was alone, with no free carriers, the shifts would be roughly 0.2 eV higher for each positive charge and lower for each negative one, which can be 100% of them, and that isn't added. The few drawn atoms leave the zero of the shifts with a hole unsure by about 0.04 eV, or 8% of a shift of 0.5 eV. In five defects' cells, a cutoff of 600 eV or four k-points moved r²SCAN's shifts by at most 0.01 eV, or 2% of their mean size. Between gases, such shifts were within about 5% of those of PySCF with all electrons, though each metal had only two or three gases. No larger cell was tried, and no second code has repeated a film. Against hydroxyls' measured O 1s shifts in eight crystalline hydroxides and oxyhydroxides, r²SCAN's were 14% (0.16 eV) off on average, mostly too small, which passes our bar of 25%. LAK's and HSE06's were 12% off. In amorphous InGaZnO₄, ZnGa₂O₄ and ZnAl₂O₄, seven separations of O 1s from a metal's line, less the same in that metal's own oxide, were 92% (0.23 eV) off in r²SCAN, which misses that bar, though the sources themselves scatter by 0.1 to 0.3 eV. The shifts of metal–metal bonds in GaSe and InSe had the right sign and were 33% too small, but are too few for a test. No shift at a vacancy or a hydride was checked. The methods share their atoms, so they can agree on a difference that is only the sample's scatter."], "members": [{"member": "In:Ga:Zn = 3:1:1, cooled at 10 K/ps", "note": "Over 16 values, with a standard error of about 0.06.", "r²SCAN": 0.32, "LAK": 0.32, "HSE06": 0.33}, {"member": "In:Ga:Zn = 2:2:1, cooled at 10 K/ps", "note": "Over 16 values, with a standard error of about 0.04.", "r²SCAN": 0.23, "LAK": 0.23, "HSE06": 0.23}], "agreement": {"margin": 0.08, "all methods": {"on_each_member's_sign": {"agree": 2, "disagree": 0}, "on_each_pair's_order": {"agree": 1, "disagree": 0}}, "LAK against r²SCAN": {"on_each_member's_sign": {"agree": 2, "disagree": 0}, "on_each_pair's_order": {"agree": 1, "disagree": 0}, "mean_difference": 0.0, "mean_absolute_difference_as_percent_of_the_mean_size": 0.0, "mean_absolute_difference_in_changes_between_members_as_percent_of_their_mean_size": 0.0}, "HSE06 against r²SCAN": {"on_each_member's_sign": {"agree": 2, "disagree": 0}, "on_each_pair's_order": {"agree": 1, "disagree": 0}, "mean_difference": 0.005, "mean_absolute_difference_as_percent_of_the_mean_size": 1.8, "mean_absolute_difference_in_changes_between_members_as_percent_of_their_mean_size": 11.1}}}, {"quantity": "the mean over a film of the binding energy of O 1s less Ga 2p's, less the same in crystalline β-Ga₂O₃, in eV", "methods_and_checks": ["Plane-wave PAW DFT in VASP 6.6.1, with the potentials In_d, Ga_d_GW, Zn, O and H, at 450 eV, in a periodic amorphous cell of about 72 metal atoms, made self-consistent at the one k-point (¼, ¼, ¼). Each run begins with a rough one in PBEsol, which in a charged cell gives a BRMIX warning, as it starts from neutral atoms. Every run is a single point at a structure that r²SCAN relaxed in our DFT code, in a cell that a learned potential had quenched. r²SCAN and LAK are meta-GGAs, and HSE06 is a screened hybrid. A shift is a core electron's binding energy, as XPS sees it, less its element's mean in the perfect cell. An initial-state shift has no hole, and is that of the depth of r²SCAN's 1s level, for the metals too. A shift with the hole comes from the cost in total energy of taking an electron from one atom's O 1s, In 3d, Ga 2p or Zn 2p shell and out of the cell, while the valence electrons relax, without spin, and the atoms and the other core electrons are held. That cost less the 1s level's depth is set against its mean over eight O, or two atoms of that metal, drawn at random from the perfect cell, and the difference is added to the initial-state shift. So a cell's drawn atoms of one element have the same mean shift in every method, and the methods' agreement on the metals is partly by construction. The crystals were relaxed in r²SCAN in VASP, and then run likewise. In, Ga and Zn count as bonded to O within 2.65, 2.35 and 2.5 Å, and to H within 2.45, 2.2 and 2.25, and H to O within 1.3. An initial-state shift can have the wrong sign beside a defect: in our first 450 or so defects, r²SCAN's hole added 0.4 to 1.0 eV at a hydroxyl, and took 0.3 to 1.0 eV from a metal with trapped electrons, 0.2 ± 0.1 from a hydride's metal and 0.1 ± 0.2 from an O beside a vacancy. Beside a charged defect that was alone, with no free carriers, the shifts would be roughly 0.2 eV higher for each positive charge and lower for each negative one, which can be 100% of them, and that isn't added. The few drawn atoms leave the zero of the shifts with a hole unsure by about 0.04 eV, or 8% of a shift of 0.5 eV. In five defects' cells, a cutoff of 600 eV or four k-points moved r²SCAN's shifts by at most 0.01 eV, or 2% of their mean size. Between gases, such shifts were within about 5% of those of PySCF with all electrons, though each metal had only two or three gases. No larger cell was tried, and no second code has repeated a film. Against hydroxyls' measured O 1s shifts in eight crystalline hydroxides and oxyhydroxides, r²SCAN's were 14% (0.16 eV) off on average, mostly too small, which passes our bar of 25%. LAK's and HSE06's were 12% off. In amorphous InGaZnO₄, ZnGa₂O₄ and ZnAl₂O₄, seven separations of O 1s from a metal's line, less the same in that metal's own oxide, were 92% (0.23 eV) off in r²SCAN, which misses that bar, though the sources themselves scatter by 0.1 to 0.3 eV. The shifts of metal–metal bonds in GaSe and InSe had the right sign and were 33% too small, but are too few for a test. No shift at a vacancy or a hydride was checked. The methods share their atoms, so they can agree on a difference that is only the sample's scatter."], "members": [{"member": "In:Ga:Zn = 3:1:1, cooled at 10 K/ps", "note": "Over 8 values, with a standard error of about 0.01.", "r²SCAN": -0.41, "LAK": -0.39, "HSE06": -0.4}, {"member": "In:Ga:Zn = 2:2:1, cooled at 10 K/ps", "note": "Over 8 values, with a standard error of about 0.02.", "r²SCAN": -0.31, "LAK": -0.28, "HSE06": -0.31}], "agreement": {"margin": 0.03, "all methods": {"on_each_member's_sign": {"agree": 2, "disagree": 0}, "on_each_pair's_order": {"agree": 1, "disagree": 0}}, "LAK against r²SCAN": {"on_each_member's_sign": {"agree": 2, "disagree": 0}, "on_each_pair's_order": {"agree": 1, "disagree": 0}, "mean_difference": 0.025, "mean_absolute_difference_as_percent_of_the_mean_size": 6.9, "mean_absolute_difference_in_changes_between_members_as_percent_of_their_mean_size": 10.0}, "HSE06 against r²SCAN": {"on_each_member's_sign": {"agree": 2, "disagree": 0}, "on_each_pair's_order": {"agree": 1, "disagree": 0}, "mean_difference": 0.005, "mean_absolute_difference_as_percent_of_the_mean_size": 1.4, "mean_absolute_difference_in_changes_between_members_as_percent_of_their_mean_size": 10.0}}}, {"quantity": "the mean over a film of the binding energy of O 1s less In 3d's, less the same in crystalline In₂O₃, in eV", "methods_and_checks": ["Plane-wave PAW DFT in VASP 6.6.1, with the potentials In_d, Ga_d_GW, Zn, O and H, at 450 eV, in a periodic amorphous cell of about 72 metal atoms, made self-consistent at the one k-point (¼, ¼, ¼). Each run begins with a rough one in PBEsol, which in a charged cell gives a BRMIX warning, as it starts from neutral atoms. Every run is a single point at a structure that r²SCAN relaxed in our DFT code, in a cell that a learned potential had quenched. r²SCAN and LAK are meta-GGAs, and HSE06 is a screened hybrid. A shift is a core electron's binding energy, as XPS sees it, less its element's mean in the perfect cell. An initial-state shift has no hole, and is that of the depth of r²SCAN's 1s level, for the metals too. A shift with the hole comes from the cost in total energy of taking an electron from one atom's O 1s, In 3d, Ga 2p or Zn 2p shell and out of the cell, while the valence electrons relax, without spin, and the atoms and the other core electrons are held. That cost less the 1s level's depth is set against its mean over eight O, or two atoms of that metal, drawn at random from the perfect cell, and the difference is added to the initial-state shift. So a cell's drawn atoms of one element have the same mean shift in every method, and the methods' agreement on the metals is partly by construction. The crystals were relaxed in r²SCAN in VASP, and then run likewise. In, Ga and Zn count as bonded to O within 2.65, 2.35 and 2.5 Å, and to H within 2.45, 2.2 and 2.25, and H to O within 1.3. An initial-state shift can have the wrong sign beside a defect: in our first 450 or so defects, r²SCAN's hole added 0.4 to 1.0 eV at a hydroxyl, and took 0.3 to 1.0 eV from a metal with trapped electrons, 0.2 ± 0.1 from a hydride's metal and 0.1 ± 0.2 from an O beside a vacancy. Beside a charged defect that was alone, with no free carriers, the shifts would be roughly 0.2 eV higher for each positive charge and lower for each negative one, which can be 100% of them, and that isn't added. The few drawn atoms leave the zero of the shifts with a hole unsure by about 0.04 eV, or 8% of a shift of 0.5 eV. In five defects' cells, a cutoff of 600 eV or four k-points moved r²SCAN's shifts by at most 0.01 eV, or 2% of their mean size. Between gases, such shifts were within about 5% of those of PySCF with all electrons, though each metal had only two or three gases. No larger cell was tried, and no second code has repeated a film. Against hydroxyls' measured O 1s shifts in eight crystalline hydroxides and oxyhydroxides, r²SCAN's were 14% (0.16 eV) off on average, mostly too small, which passes our bar of 25%. LAK's and HSE06's were 12% off. In amorphous InGaZnO₄, ZnGa₂O₄ and ZnAl₂O₄, seven separations of O 1s from a metal's line, less the same in that metal's own oxide, were 92% (0.23 eV) off in r²SCAN, which misses that bar, though the sources themselves scatter by 0.1 to 0.3 eV. The shifts of metal–metal bonds in GaSe and InSe had the right sign and were 33% too small, but are too few for a test. No shift at a vacancy or a hydride was checked. The methods share their atoms, so they can agree on a difference that is only the sample's scatter."], "members": [{"member": "In:Ga:Zn = 3:1:1, cooled at 10 K/ps", "note": "Over 8 values, with a standard error of about 0.02.", "r²SCAN": 0.0, "LAK": 0.0, "HSE06": -0.02}, {"member": "In:Ga:Zn = 2:2:1, cooled at 10 K/ps", "note": "Over 8 values, with a standard error of about 0.02.", "r²SCAN": 0.08, "LAK": 0.08, "HSE06": 0.06}], "agreement": {"margin": 0.02, "all methods": {"on_each_member's_sign": {"agree": 1, "disagree": 0, "too_close_to_tell": 1}, "on_each_pair's_order": {"agree": 1, "disagree": 0}}, "LAK against r²SCAN": {"on_each_member's_sign": {"agree": 1, "disagree": 0, "too_close_to_tell": 1}, "on_each_pair's_order": {"agree": 1, "disagree": 0}, "mean_difference": 0.0, "mean_absolute_difference_as_percent_of_the_mean_size": 0.0, "mean_absolute_difference_in_changes_between_members_as_percent_of_their_mean_size": 0.0}, "HSE06 against r²SCAN": {"on_each_member's_sign": {"agree": 1, "disagree": 0, "too_close_to_tell": 1}, "on_each_pair's_order": {"agree": 1, "disagree": 0}, "mean_difference": -0.02, "mean_absolute_difference_as_percent_of_the_mean_size": 50.0, "mean_absolute_difference_in_changes_between_members_as_percent_of_their_mean_size": 0.0}}}, {"quantity": "the mean over a film of the binding energy of O 1s less Zn 2p's, less the same in crystalline ZnO, in eV", "methods_and_checks": ["Plane-wave PAW DFT in VASP 6.6.1, with the potentials In_d, Ga_d_GW, Zn, O and H, at 450 eV, in a periodic amorphous cell of about 72 metal atoms, made self-consistent at the one k-point (¼, ¼, ¼). Each run begins with a rough one in PBEsol, which in a charged cell gives a BRMIX warning, as it starts from neutral atoms. Every run is a single point at a structure that r²SCAN relaxed in our DFT code, in a cell that a learned potential had quenched. r²SCAN and LAK are meta-GGAs, and HSE06 is a screened hybrid. A shift is a core electron's binding energy, as XPS sees it, less its element's mean in the perfect cell. An initial-state shift has no hole, and is that of the depth of r²SCAN's 1s level, for the metals too. A shift with the hole comes from the cost in total energy of taking an electron from one atom's O 1s, In 3d, Ga 2p or Zn 2p shell and out of the cell, while the valence electrons relax, without spin, and the atoms and the other core electrons are held. That cost less the 1s level's depth is set against its mean over eight O, or two atoms of that metal, drawn at random from the perfect cell, and the difference is added to the initial-state shift. So a cell's drawn atoms of one element have the same mean shift in every method, and the methods' agreement on the metals is partly by construction. The crystals were relaxed in r²SCAN in VASP, and then run likewise. In, Ga and Zn count as bonded to O within 2.65, 2.35 and 2.5 Å, and to H within 2.45, 2.2 and 2.25, and H to O within 1.3. An initial-state shift can have the wrong sign beside a defect: in our first 450 or so defects, r²SCAN's hole added 0.4 to 1.0 eV at a hydroxyl, and took 0.3 to 1.0 eV from a metal with trapped electrons, 0.2 ± 0.1 from a hydride's metal and 0.1 ± 0.2 from an O beside a vacancy. Beside a charged defect that was alone, with no free carriers, the shifts would be roughly 0.2 eV higher for each positive charge and lower for each negative one, which can be 100% of them, and that isn't added. The few drawn atoms leave the zero of the shifts with a hole unsure by about 0.04 eV, or 8% of a shift of 0.5 eV. In five defects' cells, a cutoff of 600 eV or four k-points moved r²SCAN's shifts by at most 0.01 eV, or 2% of their mean size. Between gases, such shifts were within about 5% of those of PySCF with all electrons, though each metal had only two or three gases. No larger cell was tried, and no second code has repeated a film. Against hydroxyls' measured O 1s shifts in eight crystalline hydroxides and oxyhydroxides, r²SCAN's were 14% (0.16 eV) off on average, mostly too small, which passes our bar of 25%. LAK's and HSE06's were 12% off. In amorphous InGaZnO₄, ZnGa₂O₄ and ZnAl₂O₄, seven separations of O 1s from a metal's line, less the same in that metal's own oxide, were 92% (0.23 eV) off in r²SCAN, which misses that bar, though the sources themselves scatter by 0.1 to 0.3 eV. The shifts of metal–metal bonds in GaSe and InSe had the right sign and were 33% too small, but are too few for a test. No shift at a vacancy or a hydride was checked. The methods share their atoms, so they can agree on a difference that is only the sample's scatter."], "members": [{"member": "In:Ga:Zn = 3:1:1, cooled at 10 K/ps", "note": "Over 8 values, with a standard error of about 0.03.", "r²SCAN": -0.44, "LAK": -0.42, "HSE06": -0.4}, {"member": "In:Ga:Zn = 2:2:1, cooled at 10 K/ps", "note": "Over 8 values, with a standard error of about 0.04.", "r²SCAN": -0.32, "LAK": -0.3, "HSE06": -0.27}], "agreement": {"margin": 0.05, "all methods": {"on_each_member's_sign": {"agree": 2, "disagree": 0}, "on_each_pair's_order": {"agree": 1, "disagree": 0}}, "LAK against r²SCAN": {"on_each_member's_sign": {"agree": 2, "disagree": 0}, "on_each_pair's_order": {"agree": 1, "disagree": 0}, "mean_difference": 0.02, "mean_absolute_difference_as_percent_of_the_mean_size": 5.3, "mean_absolute_difference_in_changes_between_members_as_percent_of_their_mean_size": 0.0}, "HSE06 against r²SCAN": {"on_each_member's_sign": {"agree": 2, "disagree": 0}, "on_each_pair's_order": {"agree": 1, "disagree": 0}, "mean_difference": 0.045, "mean_absolute_difference_as_percent_of_the_mean_size": 11.8, "mean_absolute_difference_in_changes_between_members_as_percent_of_their_mean_size": 8.3}}}]}